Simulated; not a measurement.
{"formula": "C18H18N2O6", "space_group": "P-1", "property": "electric field gradients and quadrupole couplings", "method": {"name": "r²SCAN+rVV10", "program": "dft", "known_error": "In our tests on 74 crystals, 83 quadrupole couplings of various elements lay typically 10% from the measured ones, and within 25% four times in five, though small ones can be far off."}, "notes": ["The gradients are for atoms at rest. Vzz is the tensor's principal value of largest size. A coupling is the size of eQVzz/h, for the isotope's tabulated quadrupole moment Q (Stone, IAEA, INDC(NDS)-0833, 2021). A site's number counts its element's sites in the structure's order.", "Our tests had no ²H, and no ¹⁴N in a molecule. Where water or a CH₃, NH₃ or NH₄ group turns, a measured coupling is an average, and can be far smaller.", "The remaining notes are on the crystal's structure and ground state.", "In a crystal of molecules, the gap in r²SCAN+rVV10 was typically 35 to 45% narrower than by G₀W₀ in our tests."], "caution": "Some of these results are doubtful; see the notes after them.", "structure": {"cell": {"a": 3.672, "b": 8.564, "c": 12.745, "alpha": 86.95, "beta": 89.36, "gamma": 82.51}, "sites": [["C", "2i", 0.0605, 0.2682, 0.2617], ["C", "2i", 0.0833, 0.4166, 0.7923], ["C", "2i", 0.14, 0.3831, 0.3273], ["C", "2i", 0.1055, 0.6841, 0.8348], ["C", "2i", 0.1738, 0.5234, 0.8624], ["C", "2i", 0.1508, 0.972, 0.8745], ["C", "2i", 0.2237, 0.8008, 0.9072], ["C", "2i", 0.3394, 0.841, 0.4173], ["C", "2i", 0.4205, 0.9346, 0.5069], ["H", "2i", 0.1276, 0.1444, 0.286], ["H", "2i", 0.1435, -0.0107, 0.1334], ["H", "2i", 0.1349, 0.2905, 0.8098], ["H", "2i", 0.1599, 0.6441, 0.3821], ["H", "2i", 0.2634, 0.3533, 0.4039], ["H", "2i", 0.3016, 0.4813, 0.9365], ["H", "2i", 0.2649, 0.042, 0.9316], ["H", "2i", 0.2692, 0.9951, 0.7969], ["H", "2i", 0.3468, 0.8929, 0.5852], ["O", "2i", 0.2224, 0.7076, 0.4483], ["O", "2i", 0.3771, 0.8854, 0.3254], ["O", "2i", 0.3837, 0.7535, 0.9885], ["N", "2i", 0.0669, 0.5369, 0.3011]], "relaxed_in": "r²SCAN+rVV10", "starting_structure": "a measured one from the Crystallography Open Database"}, "values": {"sites": {"C1": {"Vzz_1e21_V_per_m2": 3.19, "asymmetry": 0.06}, "C2": {"Vzz_1e21_V_per_m2": 3.29, "asymmetry": 0.77}, "C3": {"Vzz_1e21_V_per_m2": 3.16, "asymmetry": 0.71}, "C4": {"Vzz_1e21_V_per_m2": 3.32, "asymmetry": 0.28}, "C5": {"Vzz_1e21_V_per_m2": 3.56, "asymmetry": 0.16}, "C6": {"Vzz_1e21_V_per_m2": 0.79, "asymmetry": 0.86}, "C7": {"Vzz_1e21_V_per_m2": 5.14, "asymmetry": 0.19}, "C8": {"Vzz_1e21_V_per_m2": 3.51, "asymmetry": 0.66}, "C9": {"Vzz_1e21_V_per_m2": 3.37, "asymmetry": 0.49}, "H1": {"Vzz_1e21_V_per_m2": 2.69, "asymmetry": 0.06, "isotope": "2H", "quadrupole_coupling_size_MHz": 0.186, "highest_NQR_line_MHz": 0.142}, "H2": {"Vzz_1e21_V_per_m2": 2.79, "asymmetry": 0.04, "isotope": "2H", "quadrupole_coupling_size_MHz": 0.193, "highest_NQR_line_MHz": 0.146}, "H3": {"Vzz_1e21_V_per_m2": 2.82, "asymmetry": 0.07, "isotope": "2H", "quadrupole_coupling_size_MHz": 0.195, "highest_NQR_line_MHz": 0.149}, "H4": {"Vzz_1e21_V_per_m2": 1.07, "asymmetry": 0.26, "isotope": "2H", "quadrupole_coupling_size_MHz": 0.074, "highest_NQR_line_MHz": 0.06}, "H5": {"Vzz_1e21_V_per_m2": 2.77, "asymmetry": 0.09, "isotope": "2H", "quadrupole_coupling_size_MHz": 0.192, "highest_NQR_line_MHz": 0.148}, "H6": {"Vzz_1e21_V_per_m2": 2.82, "asymmetry": 0.03, "isotope": "2H", "quadrupole_coupling_size_MHz": 0.195, "highest_NQR_line_MHz": 0.147}, "H7": {"Vzz_1e21_V_per_m2": 2.76, "asymmetry": 0.02, "isotope": "2H", "quadrupole_coupling_size_MHz": 0.19, "highest_NQR_line_MHz": 0.144}, "H8": {"Vzz_1e21_V_per_m2": 2.64, "asymmetry": 0.04, "isotope": "2H", "quadrupole_coupling_size_MHz": 0.183, "highest_NQR_line_MHz": 0.139}, "H9": {"Vzz_1e21_V_per_m2": 2.84, "asymmetry": 0.02, "isotope": "2H", "quadrupole_coupling_size_MHz": 0.196, "highest_NQR_line_MHz": 0.148}, "O1": {"Vzz_1e21_V_per_m2": 11.3, "asymmetry": 0.13, "isotope": "17O", "quadrupole_coupling_size_MHz": 6.97, "highest_NQR_line_MHz": 2.09}, "O2": {"Vzz_1e21_V_per_m2": -14.4, "asymmetry": 0.13, "isotope": "17O", "quadrupole_coupling_size_MHz": 8.93, "highest_NQR_line_MHz": 2.67}, "O3": {"Vzz_1e21_V_per_m2": -18.5, "asymmetry": 0.34, "isotope": "17O", "quadrupole_coupling_size_MHz": 11.5, "highest_NQR_line_MHz": 3.36}, "N": {"Vzz_1e21_V_per_m2": -7.96, "asymmetry": 0.28, "Vzz_axis": "towards a neighbouring H", "isotope": "14N", "quadrupole_coupling_size_MHz": 3.93, "highest_NQR_line_MHz": 3.23}}}, "ground_state": {"method": "r²SCAN+rVV10", "program": "dft", "energy_above_hull_meV_per_atom": 214, "magnetic_order": "none"}, "notes_on_the_results": {"notes": ["By Löwdin's projections, N's p orbital along the axis of Vzz holds 1.52 electrons, and the two across it 1.18 each on average. These counts move charge from anions to cations, so they compare only between sites with like neighbours, and to about 0.03 electron. In our tests such counts followed large changes of a gradient, but not always those of about 10%.", "Where the asymmetry is near 1, Vzz's sign and axis say little.", "The remaining notes are on the crystal's structure and ground state.", "Its volume ends 10% smaller than in the measured structure from which it began. The calculation leaves out thermal and zero-point expansion."]}, "run_times": {"this_property": ["r²SCAN+rVV10 single point with electric field gradients (44 atoms, 108 k-points): 20 s on 16 vCPUs (Intel Xeon).", "r²SCAN+rVV10 single point (44 atoms, 108 k-points): 23 s on 16 vCPUs (Intel Xeon).", "Together these used 11 vCPU-minutes."]}}